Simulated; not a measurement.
{"fragment": "Ru(acac)2(CO)2", "formula": "RuC12H14O6", "abbreviations": {"acac": "acetylacetonate, C5H7O2"}, "face": "Ru(10-11)", "about": "Part of a network of reactions for the thermal atomic layer deposition of Ru on itself. The slab was cut from the crystal at rev-vdW-DF2's lattice (a = 2.711, c = 4.276 Å), and is 6.5 Å thick, with its lowest 50% of atoms held. In rev-vdW-DF2 its surface energy is 10% above that of the lowest face that was tried, (0001). In rev-vdW-DF2's tests of this slab with Cl, CO and an adatom, a finer k-mesh than the energies' moved an energy of adsorption by up to 0.02 eV (1.0%), a wider cell (where the site was the same) by 0.008 eV (0.4%), and more held layers by 0.09 eV (4.8%), where the percentages are of those energies' mean size.", "method": "Plane-wave PAW DFT. rev-vdW-DF2 made the structures and vibrations, from starts that learned potentials proposed, and r²SCAN+rVV10, optB88-vdW and RPBE are single points on those structures. optB88-vdW is close kin to rev-vdW-DF2, so their agreement shows little, and RPBE has no dispersion, so it binds large fragments too weakly. A star marks what is adsorbed. Each fragment is alone in its cell on a clean face, where a film that grows is crowded and rough. Energies are electronic, with no zero-point energy unless they say so. The slab is Ru96, with its lowest 48 atoms held, in a cell of 1.59 nm² by 27.5 Å, with a dipole correction. Its k-mesh is 2×2 shifted for structures and 2×2 shifted for energies, which are extrapolated from a Gaussian smearing of 0.2 eV. Each energy had a search for lower electronic states. rev-vdW-DF2's also tested for a magnet, and the other methods have spin only where it found one. Free molecules and solids were relaxed in rev-vdW-DF2 too, in cells and meshes of their own, and each method has one cutoff for them and the slab. Atoms count as bonded within 1.22 times the sum of their covalent radii plus 0.1 Å, and hollows of different stacking aren't told apart. Wavenumbers are with the slab held still, so by the reduced mass the stretch of a bond to one of its atoms is too low, by up to about half where that atom is much the lighter.", "search": "The learned potential PET-MAD relaxed 112 starts, which were made by bringing the free molecule down onto the face, and as that could put its centre on the slab, 72 more that were docked. It then tried 96 changes to the lowest. Another learned potential relaxed 144 more starts. DFT relaxed 6 of the proposed structures. Its state came from none of those searches' starts, but from a second search or a saddle's descent.", "known_errors": ["Against 9 binding energies of H, O and small molecules on Ru, Rh and Ir, derived from measurements, the mean absolute error was 0.33 eV (29% of the mean size) in rev-vdW-DF2, 0.49 (43%) in r²SCAN+rVV10, 0.33 (29%) in optB88-vdW and 0.29 (25%) in RPBE. In rev-vdW-DF2, all of them were too strong. RPBE's error is mostly that of NH₃ and two alkanes, which it binds too weakly or not at all. In rev-vdW-DF2, 7 differences between them of over 0.2 eV (0.61 on average) were 25% off, and 100% had the right sign. So rev-vdW-DF2 missed our pass mark (0.2 eV and 25%, with differences under 50% off and 85% right in sign). Trends between faces are barely tested. No measured case had a halogen, a precursor or a large ligand, or was on Mo or a compound.", "In all 26 whole reactions that were checked against tabulated enthalpies (of metal halides, carbonyls and RuO₄), all four methods put the way from the gaseous precursor to the film too far uphill, by a mean 1.6 to 1.9 eV a molecule (47% to 57% of the mean size). Their spread doesn't show this error, and how it's shared among the steps is unknown.", "A random 75 early fragments were searched again, about three times as hard and from another seed. In rev-vdW-DF2 that found a state over 0.1 eV lower (3% of a mean formation energy) in 6 of them, by at most 0.8 eV. The larger ones among them had had about 50 to 65 starts on PET-MAD, where later ones have 112."], "first_starts_that_became_something_else_on_PET-MAD": {"Ru(acac)2(CO)* + CO*": 10}, "adsorption_energy_eV": {"reaction": "Ru(acac)2(CO)2(g) → Ru(acac)2(CO)2*", "rev-vdW-DF2": -4.57, "r²SCAN+rVV10": -5.49, "optB88-vdW": -4.29, "RPBE": -0.22, "range": "5.27 eV, 145% of their mean size (1.20 eV without RPBE)", "signs": "agree"}, "formation_energy_eV": {"reaction": "Ru(solid) + 12 CH4(g) + 6 H2O(g) → Ru(acac)2(CO)2* + 23 H2(g)", "rev-vdW-DF2": 9.84, "r²SCAN+rVV10": 10.71, "optB88-vdW": 9.49, "RPBE": 16.24, "range": "6.75 eV, 58% of their mean size (1.22 eV without RPBE)", "signs": "agree"}, "desorption": {"about": "Whole, by detailed balance with an ideal gas, assuming that every collision sticks with no barrier, on 15 sites a nm². It may react sooner. The adsorbate's atoms vibrate harmonically on a rigid slab, with imaginary modes and those under 50 cm⁻¹ raised to that, which understates the entropy of what is loosely bound.", "°C": [200, 300, 400], "rev-vdW-DF2_zero_point_change_on_adsorbing_eV": -0.23, "free_energy_of_adsorption_at_10_Pa_eV": {"rev-vdW-DF2": [-2.96, -2.58, -2.21], "r²SCAN+rVV10": [-3.89, -3.51, -3.14], "optB88-vdW": [-2.69, -2.31, -1.94]}, "log10_rate_constant_per_s": {"rev-vdW-DF2": [-27.9, -19.1, -13.0], "r²SCAN+rVV10": [-37.8, -27.3, -19.9], "optB88-vdW": [-25.0, -16.7, -10.9], "range": [12.8, 10.6, 9.0]}, "unbound_at_this_structure_or_too_weakly_bound_for_a_rate_in": ["RPBE"]}, "in_rev-vdW-DF2": {"bonded": "Ru to 4 Ru; C to 1 Ru (×6); H to 1 Ru (×2); O to 1 Ru (×4); C to 2 Ru", "bonds_to_the_slab_Å": {"Ru1–Ru(s)": [2.73, 2.82, 2.84, 3.01], "C2–Ru(s)": [2.52], "H5–Ru(s)": [1.9], "C6–Ru(s)": [2.5], "O7–Ru(s)": [2.07], "C8–Ru(s)": [2.17], "H12–Ru(s)": [1.93], "O15–Ru(s)": [2.03], "C20–Ru(s)": [2.2], "O21–Ru(s)": [2.05], "C22–Ru(s)": [2.35, 2.53], "C24–Ru(s)": [2.21], "O29–Ru(s)": [2.07], "C30–Ru(s)": [1.97]}, "own_bonds_Å": {"C2–H5": 1.17, "C2–C6": 1.5, "Ru1–O7": 2.12, "C6–O7": 1.36, "C6–C8": 1.44, "C8–C10": 1.44, "C10–C11": 1.5, "C11–H12": 1.16, "C10–O15": 1.32, "C16–C20": 1.51, "Ru1–O21": 2.1, "C20–O21": 1.39, "C20–C22": 1.45, "C22–C24": 1.46, "C24–C25": 1.52, "Ru1–O29": 2.15, "C24–O29": 1.4, "Ru1–C30": 2.22, "C30–O31": 1.18, "Ru1–C32": 1.87, "C32–O33": 1.16}, "bader_charge_e": -1.69, "bader_charges_e": {"Ru1": 0.92, "C2": -0.03, "C6": 0.49, "O7": -1.02, "C8": -0.12, "C10": 0.62, "C11": -0.04, "O15": -1.04, "C16": 0.04, "C20": 0.41, "O21": -1.0, "C22": -0.14, "C24": 0.39, "C25": 0.03, "O29": -1.01, "C30": 0.75, "O31": -1.11, "C32": 0.93, "O33": -1.1}, "work_function_eV": {"clean": 5.2, "with_it": 4.52}, "d_band_centre_of_the_bonded_atoms_when_clean_eV": -1.38, "largest_move_of_a_slab_atom_Å": 0.15, "wavenumbers_cm-1": "38 53 54 82 86 98 116 125 132 155 162 168 178 186 196 202 221 224 243 253 261 264 270 279 291 314 324 344 351 378 392 404 410 420 430 435 456 460 469 493 513 525 530 553 576 611 647 772 778 810 855 858 870 932 934 949 985 1000 1003 1013 1026 1038 1103 1121 1166 1187 1214 1225 1245 1307 1318 1341 1346 1378 1379 1384 1402 1409 1410 1416 1420 1508 1538 1781 1958 2200 2243 2875 2907 2926 2957 2961 2986 3005 3024 3047 3052 3055 3064", "poses_and_their_eV_above_it_on_the_structures_mesh": [["Ru to 4 Ru; C to 1 Ru (×6); H to 1 Ru (×2); O to 1 Ru (×4); C to 2 Ru", 0.0], ["Ru to 4 Ru; O to 1 Ru (×3); C to 1 Ru (×6); O to 2 Ru", 0.1], ["Ru to 2 Ru; O to 1 Ru (×2); C to 1 Ru (×2); C to 2 Ru; O to 2 Ru", 1.21], ["C to 1 Ru (×5); O to 1 Ru (×3)", 1.28], ["Ru to 1 Ru; C to 1 Ru (×3); O to 2 Ru; O to 1 Ru (×2); C to 2 Ru", 1.4], ["Ru to 1 Ru; O to 1 Ru (×3); C to 1 Ru (×2); C to 2 Ru", 1.47]], "structure_Å": "Ru1 0.00 0.00 2.00; C2 2.95 -1.86 2.55; H3 3.86 -2.24 3.04; H4 2.10 -1.86 3.25; H5 2.63 -2.71 1.83; C6 3.17 -0.48 2.01; O7 2.09 0.32 1.81; C8 4.45 0.15 2.21; H9 5.21 -0.46 2.70; C10 4.74 1.56 2.05; C11 6.05 2.07 2.60; H12 6.78 2.59 1.87; H13 6.63 1.29 3.11; H14 5.83 2.90 3.28; O15 3.82 2.47 1.79; C16 -4.00 -1.16 3.06; H17 -4.55 -0.25 2.77; H18 -3.59 -1.01 4.08; H19 -4.69 -2.01 3.07; C20 -2.87 -1.39 2.09; O21 -2.08 -0.24 1.98; C22 -2.31 -2.72 1.98; H23 -2.94 -3.49 2.45; C24 -0.91 -3.12 1.87; C25 -0.45 -4.20 2.83; H26 -1.16 -5.04 2.86; H27 0.53 -4.61 2.52; H28 -0.34 -3.78 3.85; O29 0.07 -2.13 1.75; C30 -0.35 2.19 2.10; O31 -0.64 2.87 3.02; C32 0.07 0.19 3.86; O33 0.08 0.34 5.01; Ru(s) 1.95 0.43 -0.25; Ru(s) 0.24 -1.70 -0.26; Ru(s) -1.83 0.03 -0.03; Ru(s) -0.05 2.12 0.15; Ru(s) 2.88 -2.11 0.05; Ru(s) 4.65 -0.03 0.05; Ru(s) 6.36 2.12 0.05; Ru(s) 3.71 2.53 -0.24; Ru(s) -3.53 -2.03 0.09; Ru(s) -1.46 -3.75 -0.18"}, "run_times": ["a search for a fragment's poses with the learned potential PET-MAD (129 atoms): 2,880 s on 16 vCPUs (AMD EPYC).", "relaxations with a learned potential, and not DFT (129 atoms): 59 s on one shared H100.", "rev-vdW-DF2 relaxation of a slab, 7 runs (96 to 129 atoms): 107 to 1,513 s each on 16 vCPUs (AMD EPYC, Intel Xeon).", "rev-vdW-DF2 single point on a slab, with a search for lower electronic states, 3 runs (96 to 129 atoms): 41 to 709 s each on 16 vCPUs (AMD EPYC).", "r²SCAN+rVV10 single point on a slab, with a search for lower electronic states, 2 runs (96 to 129 atoms): 284 to 1,179 s each on 16 vCPUs (AMD EPYC, Intel Xeon).", "optB88-vdW single point on a slab, with a search for lower electronic states, 2 runs (96 to 129 atoms): 58 to 81 s each on 16 vCPUs (AMD EPYC).", "RPBE single point on a slab, with a search for lower electronic states, 2 runs (96 to 129 atoms): 48 to 174 s each on 16 vCPUs (AMD EPYC, Intel Xeon).", "rev-vdW-DF2 force constants of an adsorbate by finite differences in the DFT code, 6 runs (129 atoms): 1,088 to 5,083 s each on 16 vCPUs (AMD EPYC, Intel Xeon)."]}